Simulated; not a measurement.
{"formula": "Ba2HfAs3", "space_group": "Cmcm", "property": "band gap", "method": {"name": "HSE06, without phonons or spin–orbit coupling", "program": "dft", "known_error": "In our tests HSE06 closed several narrow gaps, of up to 0.3 eV, and an optical one of 0.75 eV. A zero can also be false where the real crystal has a lower symmetry."}, "values": {"band_gap_eV": 0.0}, "structure": {"cell": {"a": 12.665, "b": 9.236, "c": 6.146}, "sites": [["Ba", "8g", 0.1494, 0.1674, 0.25], ["Hf", "4c", 0, 0.5976, 0.25], ["As", "4c", 0, 0.8696, 0.25], ["As", "8e", 0.3442, 0, 0]], "relaxed_in": "r²SCAN+rVV10", "starting_structure": "a calculated one from the Alexandria database"}, "ground_state": {"method": "r²SCAN+rVV10", "program": "dft", "energy_above_hull_meV_per_atom": 8, "band_gap_eV": 0.0, "band_gap_with_spin_orbit_eV": 0.0, "magnetic_order": "none"}, "run_times": {"this_property": ["HSE06 single point with band energies (12 atoms, 54 k-points, bands at 10 k-points): 54 s on 16 vCPUs (AMD EPYC)."]}}